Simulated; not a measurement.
{"formula": "FeRuIr6", "space_group": "P4/mmm", "property": "relaxed structure and formation energy", "method": {"name": "r²SCAN", "program": "dft", "known_error": "On magnetic metals in our tests, it missed measured formation enthalpies by 0.08 eV per atom and volumes by 2% on average. Its competing phases and elements may have used any of our builds. Put on one zero, their energies agreed within 0.13 meV per atom in nine of ten, but about one magnetic run in fifty ended in another state."}, "notes": ["A learned potential took the relaxation's first steps, and DFT finished it. No distortion of lower symmetry was looked for, except any that an order of spins or orbitals brings, so the crystal may be unstable against one.", "The values with spin–orbit coupling rest on a further run, with no atom moved and the spins started along c. All the others leave it out.", "The hull is built from a list of measured and predicted phases of these elements, in the same method. Most of those were relaxed by a learned potential and then loosely by DFT, which in a few left the potential's cell as it was.", "In our tests the cohesive energies of 22 transition metals missed by 0.4 eV per atom on average, and a compound carries its elements' errors in proportion.", "The states at the Fermi level are averaged over about 0.1 eV.", "A label such as Ir1 counts that element's sites, in the structure's order.", "The formation energy is relative to ferromagnetic bcc Fe, hcp Ru and fcc Ir.", "Our list of phases has no other structure of this formula, so none was compared.", "r²SCAN puts the magnetic metals Cr, Fe and Co too low in energy beside many of their compounds, so one that has been made can seem unstable, most of all where that element is among its competing phases. In our tests, the formation energies of CoSb, Co₂P, Zr₂Co, HfCo₂, FeGe, FeSi and Cr₃Si lay about 0.1 to 0.2 eV per atom above measured ones, but those of Pt's alloys with Cr or Fe (CrPt₃, FePt, FePt₃ and Fe₃Pt) lay about as far below.", "r²SCAN can give a metal moments that are too large, or that the real one lacks, and can choose the wrong order."], "structure": {"cell": {"a": 3.814, "c": 7.656}, "sites": [["Fe", "1a", 0, 0, 0], ["Ru", "1b", 0, 0, 0.5], ["Ir", "1c", 0.5, 0.5, 0], ["Ir", "1d", 0.5, 0.5, 0.5], ["Ir", "4i", 0, 0.5, 0.2518]], "relaxed_in": "r²SCAN", "before_relaxation": {"source": "a calculated one from the Alexandria database", "space_group": "P4/mmm", "cell": {"a": 3.846, "c": 7.677}, "sites": [["Fe", "1a", 0, 0, 0], ["Ru", "1b", 0, 0, 0.5], ["Ir", "1c", 0.5, 0.5, 0], ["Ir", "1d", 0.5, 0.5, 0.5], ["Ir", "4i", 0, 0.5, 0.2494]]}}, "values": {"formation_energy_eV_per_atom": -0.082, "energy_above_hull_meV_per_atom": 0, "cohesive_energy_eV_per_atom": 6.8, "band_gap_eV": 0.0, "states_at_fermi_level_per_eV_per_atom": 0.69, "unenhanced_sommerfeld_coefficient_mJ_per_K2_per_mol_of_atoms": 1.62, "density_g_per_cm3": 19.53, "volume_Å3_per_atom": 13.92, "magnetic_order": "antiferromagnetic", "kind_of_order_is_decided_in_this_method": true, "net_moment_μB_per_formula_unit": 0.0, "formation_energy_with_spin_orbit_eV_per_atom": -0.087, "band_gap_with_spin_orbit_eV": 0.0, "states_at_fermi_level_with_spin_orbit_per_eV_per_atom": 0.73, "dimensions_of_bonding": 3, "is_polar": false, "nearest_neighbours_Å": {"Ir–Ir": 2.69, "Ru–Ir": 2.69, "Fe–Ir": 2.7}, "neighbours": {"Fe": "12 Ir (4 at 2.70 and 8 at 2.71 Å) [cuboctahedron]", "Ru": "12 Ir (8 at 2.69 and 4 at 2.70 Å) [cuboctahedron]", "Ir1": "4 Fe at 2.70 Å and 8 Ir at 2.71 Å [cuboctahedron]", "Ir2": "8 Ir at 2.69 Å and 4 Ru at 2.70 Å [cuboctahedron]", "Ir3": "2 Ru at 2.69 Å, 8 Ir (2 at 2.69, 4 at 2.70 and 2 at 2.71 Å) and 2 Fe at 2.71 Å [cuboctahedron]"}, "shortest_distances_of_other_pairs_Å": {"Fe–Fe": 3.81, "Ru–Ru": 3.81, "Fe–Ru": 3.83}, "lowest_mixture_of_other_formulas": [{"formula": "RuIr5", "space_group": "Cmmm", "share_of_atoms": 0.75, "formation_energy_eV_per_atom": -0.038, "structure_is_from": "Alexandria"}, {"formula": "FeIr", "space_group": "Pm-3m", "share_of_atoms": 0.25, "formation_energy_eV_per_atom": -0.2, "structure_is_by_analogy": true}], "energy_above_that_mixture_meV_per_atom": -4}, "run_times": {"relaxation_and_ground_state": ["The learned potential PET-OMat, first guess at the structure, which DFT may not use (8 atoms): 7 s on 4 vCPUs (AMD EPYC).", "r²SCAN single point (8 atoms, 72 k-points, spin-polarised): 21 s on 4 vCPUs (AMD EPYC).", "r²SCAN relaxation, 3 runs (spin-polarised): from 12 s (8 atoms, 384 k-points, 5 steps) to 37 s (16 atoms, 400 k-points, 3 steps) on 16 vCPUs (AMD EPYC), summing to 76 s.", "r²SCAN single point, 9 runs: from 11 s (8 atoms, 294 k-points, light settings) to 37 s (8 atoms, 810 k-points, spin-polarised) on 4 vCPUs (AMD EPYC), summing to 3.2 min.", "r²SCAN single point, 3 runs (16 atoms, spin-polarised): from 11 s (150 k-points, light settings) to 32 s (400 k-points) on 16 vCPUs (AMD EPYC), summing to 64 s.", "r²SCAN single point with band energies (16 atoms, 400 k-points, bands at 166 k-points, spin-polarised): 54 s on 16 vCPUs (AMD EPYC).", "r²SCAN single point with density of states (16 atoms, 108 k-points, 864-point k-mesh for the density of states, spin-polarised): 22 s on 16 vCPUs (AMD EPYC).", "r²SCAN+SOC single point with density of states (16 atoms, 108 k-points, 864-point k-mesh for the density of states): 1.7 min on 16 vCPUs (AMD EPYC).", "Together these used 1.7 vCPU-hours."]}}